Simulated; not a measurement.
{"formula": "Ba2Bi2O5", "space_group": "P2_1/c", "property": "relaxed structure and formation energy", "method": {"name": "r²SCAN", "program": "dft", "known_error": "On oxides and halides in our tests, it missed measured formation enthalpies by 0.07 eV per atom and volumes by 1% on average. Its competing phases and elements may have used one too. Put on one zero, their energies agreed within 0.13 meV per atom in nine of ten, but about one magnetic run in fifty ended in another state."}, "notes": ["A learned potential took the relaxation's first steps, and DFT finished it. No distortion of lower symmetry was looked for, except any that an order of spins or orbitals brings, so the crystal may be unstable against one.", "The values with spin–orbit coupling rest on a further run, with no atom moved. All the others leave it out. In our tests on four compounds of Pb, formation energies lay 0.12 eV per atom below measured enthalpies on average without the coupling, and 0.03 below with it.", "The hull is built from a list of measured and predicted phases of these elements, in the same method. Most of those were relaxed by a learned potential and then loosely by DFT, which in a few left the potential's cell as it was.", "Without spin–orbit coupling, which lowers free atoms of Tl, Pb, Bi and Po, the cohesive energy is too high.", "A label such as O1 counts that element's sites, in the structure's order.", "The formation energy is relative to bcc Ba, rhombohedral Bi and O₂ molecules.", "With spin–orbit coupling a gap in r²SCAN is usually too narrow, so it needn't be nearer the real one than the gap without."], "caution": "Some of these results are doubtful; see the notes after them.", "values": {"formation_energy_eV_per_atom": -2.091, "energy_above_hull_meV_per_atom": 0, "cohesive_energy_eV_per_atom": 4.63, "band_gap_eV": 2.33, "gap_is_direct": false, "least_direct_gap_eV": 2.41, "density_g_per_cm3": 7.56, "volume_Å3_per_atom": 18.85, "magnetic_order": "none", "formation_energy_with_spin_orbit_eV_per_atom": -2.009, "band_gap_with_spin_orbit_eV": 2.21, "least_direct_gap_with_spin_orbit_eV": 2.27, "dimensions_of_bonding": 3, "is_polar": false, "nearest_neighbours_Å": {"Bi–O": 2.06, "Ba–O": 2.58}, "neighbours": {"Ba": "9 O at 2.58 to 3.38 Å", "Bi": "4 O at 2.06 to 2.45 Å [BiO₄, all to one side, with angles of 83 to 172°]", "O1": "2 Bi at 2.26 Å (180° apart) and 2 Ba at 2.87 Å", "O2": "2 Bi at 2.09 and 2.45 Å (107° apart) and 4 Ba at 2.81 to 3.20 Å", "O3": "1 Bi at 2.06 Å and 4 Ba (3 at 2.58 to 2.84 and 1 at 3.38 Å)"}, "shortest_distances_of_other_pairs_Å": {"Ba–Bi": 3.55, "Bi–Bi": 3.61, "Ba–Ba": 3.79}, "lowest_mixture_of_other_formulas": [{"formula": "Ba3Bi2O6", "space_group": "P-1", "share_of_atoms": 0.611, "formation_energy_eV_per_atom": -2.222, "structure_is_by_analogy": true}, {"formula": "BaBi2O4", "space_group": "C2/m", "share_of_atoms": 0.389, "formation_energy_eV_per_atom": -1.831, "structure_is_by_analogy": true}], "energy_above_that_mixture_meV_per_atom": -21}, "structure": {"cell": {"a": 7.415, "b": 7.543, "c": 6.167, "beta": 100.4}, "sites": [["Ba", "4e", 0.3664, 0.0759, 0.2243], ["Bi", "4e", 0.1293, 0.6199, 0.2298], ["O", "2a", 0, 0, 0], ["O", "4e", 0.3089, 0.7313, 0.961], ["O", "4e", 0.3138, 0.0874, 0.7567]], "relaxed_in": "r²SCAN", "before_relaxation": {"source": "a calculated one from the Materials Project", "space_group": "P2_1/c", "cell": {"a": 7.438, "b": 7.621, "c": 6.112, "beta": 100.08}, "sites": [["Ba", "4e", 0.3645, 0.0757, 0.2249], ["Bi", "4e", 0.1299, 0.6215, 0.2256], ["O", "2a", 0, 0, 0], ["O", "4e", 0.3108, 0.7352, 0.9643], ["O", "4e", 0.3127, 0.0868, 0.7462]]}}, "notes_on_the_results": {"notes": ["Through its 9 O, Ba shares faces with 6 Ba and 2 Bi, edges with 2 Bi, and corners with 5 Ba and 4 Bi. Through its 4 O, Bi shares faces with 2 Ba, edges with 2 Ba, and corners with 4 Ba and 3 Bi (Bi–O–Bi 107 to 180°).", "Learned potentials relaxed some other structures of this formula and put them higher, and DFT didn't calculate them, so one may still be lower. The nearest is in space group P2_1/m, and is estimated to lie about 5 meV per atom higher.", "The relaxed crystal is itself among the listed phases, one from the Materials Project, and the Materials Project or the COD lists a sample in its space group.", "No moments survive from a start with parallel spins.", "The band gap is indirect, from Γ to the zone-boundary point k = (0.5, 0, 0). The least direct gap lies at the zone-boundary point k = (0.5, 0, 0). Here k is in the reciprocal axes of the conventional cell.", "Without spin–orbit coupling, a wide gap in r²SCAN of an oxide of Bi is typically within about 10% of the measured edge of absorption."]}, "run_times": {"relaxation_and_ground_state": ["r²SCAN single point, 3 runs (18 atoms): from 9 s (24 k-points) to 29 s (120 k-points) on 4 vCPUs, summing to 53 s.", "r²SCAN relaxation (18 atoms, 36 k-points, 7 steps): 21 s on 4 vCPUs (AMD EPYC 9R45).", "r²SCAN single point with band energies, 2 runs (18 atoms, 36 k-points): 17 s (bands at 10 k-points) and 31 s (bands at 76 k-points) on 4 vCPUs (Intel Xeon).", "r²SCAN single point with band energies (18 atoms, 36 k-points, bands at 21 k-points): 3 s on one H100 GPU.", "r²SCAN+SOC single point with band energies (18 atoms, 24 k-points, bands at 13 k-points): 47 s on 4 vCPUs (Intel Xeon 6975P-C).", "r²SCAN+SOC single point with band energies (18 atoms, 24 k-points, with a search for the band edges over many further k-points): 14 s on 16 vCPUs (AMD EPYC).", "Together these used 15 vCPU-minutes and 3 s of an H100."]}}